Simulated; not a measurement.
{"material": "amorphous Ti₅₅N₁₉Zr₁₄Y₁₂", "family": "amorphous metals", "design": {"base": "Ti", "second": "N", "second_percent": 19, "third": "Y", "third_percent": 12, "fourth": "Zr", "fourth_percent": 14}, "nominal_atomic_percent": {"N": 19.0, "Ti": 55.0, "Y": 12.0, "Zr": 14.0}, "method": "One cell of this glass, which learned potentials quenched from the melt and DFT then relaxed. One cell's values scatter about the glass's. Where there is nitrogen, springs keep its atoms from pairing while a cell is hot, so a real melt might lose that nitrogen as gas. So fast a quench leaves more disorder than a real glass has, and the composition may really crystallise or unmix. VASP then calculated the cells in r²SCAN at one k-point, without spin. A cell counts as relaxed if no force is over 0.15 eV/Å. For the moduli, our DFT code relaxed the atoms of this cell further, to a tolerance of 0.01 eV/Å, in r²SCAN at one k-point, at VASP's volume and with spin treated as in VASP. No atom moved by more than 0.05 Å. Our DFT code then relaxed the atoms again under each of six strains, at ±1%. A cell gives no moduli if an atom then moves by over 0.15 Å. One k-point is coarse for a metal, so a finer mesh could move the moduli either way. The moduli are Voigt's averages, an upper bound. Neighbours are counted within the mean of their solid-angle shells (but within 0.4 Å of the sum of their covalent radii for a pair with N), and their means are over the atoms. The mean bond length averages each kind of bond's median. The formation energy is from the elements' crystals and molecules, whose runs had their own cutoff and k-meshes, with no correction.", "check_against_measurements": {"summary": "Against measurements on amorphous metals, this method's mean error, and its root-mean-square error in a change, were: density 3% high and 9% (31 cases); Young's modulus 9% low and 17% (58 cases, and 2 with no value). Over amorphous materials of all sorts, they were 1% high and 2% for 50 bond lengths, and 1% high and 13% for 53 coordination numbers. No formation energy or thermal conductivity was compared. Magnetisations were compared almost only for alloys rich in Fe, Co and Ni. The spins start parallel, so a dilute alloy can keep a moment here and really be no ferromagnet, as Co₄₅Y₅₅ did, with 0.12 T. Moduli for which DFT relaxed the atoms under strain, as here, weren't compared with measurements. In those that were, a learned potential proposed how the atoms shift, which relaxes them less fully, and so gives stiffer values. So this record's method is probably further below measured moduli, on average, than that comparison shows.", "properties": {"density": {"bar": "missed, with an error in a change of 9%, against a bar of 5.5% and 80% for predicting no change", "least_change_taken_as_resolved": "10%"}, "Young's modulus": {"bar": "unchecked", "least_change_taken_as_resolved": "22%"}}}, "atoms_in_the_cell": {"N": 20, "Ti": 56, "Y": 12, "Zr": 14}, "density_g_per_cm3": 4.975, "youngs_modulus_gpa": 96.658, "mean_coordination": 11.137, "mean_bond_length_angstrom": 2.894, "formation_energy_ev_per_atom": -0.574, "bulk_modulus_gpa": 92.649, "shear_modulus_gpa": 36.444, "failures": [], "structure_from_the_learned_potential": {"cubic_cell_side_angstrom": 12.133, "positions_angstrom": {"N": [[10.925, 8.165, 1.729], [1.686, 8.883, 4.386], [5.627, 5.311, 10.475], [11.767, 6.497, 4.152], [6.092, 11.662, 8.757], [8.966, 1.508, 4.678], [3.119, 1.565, 3.368], [9.915, 5.583, 0.768], [8.069, 0.082, 1.529], [5.587, 10.774, 2.31], [8.304, 0.836, 9.537], [8.343, 4.55, 5.331], [6.432, 6.24, 7.572], [7.906, 9.915, 7.144], [10.627, 2.805, 6.989], [6.446, 2.436, 11.305], [6.672, 7.984, 3.992], [10.244, 6.701, 7.173], [3.813, 3.745, 5.84], [3.462, 11.001, 7.095]], "Ti": [[3.096, 9.759, 5.542], [10.536, 6.292, 2.532], [5.322, 3.318, 9.775], [1.177, 5.488, 2.942], [11.386, 10.117, 1.27], [3.93, 0.024, 2.24], [8.727, 2.736, 6.293], [6.55, 4.313, 11.943], [11.143, 9.407, 10.13], [5.591, 6.734, 2.817], [1.257, 0.505, 3.561], [9.582, 3.531, 1.154], [8.509, 3.289, 3.671], [5.783, 10.023, 10.093], [4.308, 9.217, 8.032], [7.066, 8.235, 8.235], [2.727, 7.55, 7.727], [3.659, 2.629, 7.506], [8.132, 11.065, 8.807], [3.602, 5.405, 4.632], [11.946, 7.523, 7.706], [0.018, 8.345, 3.327], [6.53, 11.332, 0.698], [1.765, 10.279, 2.781], [6.498, 0.625, 10.462], [2.399, 2.582, 1.794], [9.743, 9.075, 7.5], [10.197, 7.528, 0.03], [7.764, 8.873, 5.421], [8.26, 2.694, 10.29], [0.315, 9.688, 5.803], [8.368, 9.261, 10.839], [10.404, 7.716, 5.252], [10.914, 10.678, 4.111], [6.811, 1.377, 7.94], [3.213, 8.549, 10.358], [0.617, 0.036, 10.154], [7.427, 1.893, 0.944], [4.713, 1.794, 0.132], [9.116, 5.169, 11.135], [1.411, 10.052, 11.9], [7.327, 5.159, 9.106], [1.571, 12.123, 6.455], [3.354, 11.583, 11.386], [11.339, 11.425, 7.756], [9.541, 7.141, 9.276], [4.865, 6.306, 8.926], [11.061, 1.359, 5.513], [6.014, 10.731, 6.955], [7.943, 5.731, 1.567], [0.936, 0.436, 0.756], [7.938, 6.26, 4.147], [9.851, 1.356, 8.388], [3.022, 7.786, 3.215], [5.369, 9.566, 3.821], [8.377, 6.202, 6.748]], "Y": [[6.023, 4.271, 6.275], [5.099, 3.26, 2.865], [10.887, 4.722, 5.399], [6.908, 0.235, 3.634], [3.722, 5.545, 0.216], [2.277, 2.79, 10.583], [4.157, 0.687, 5.311], [1.831, 2.998, 4.89], [0.79, 6.455, 10.093], [4.402, 9.109, 0.908], [8.515, 9.017, 2.399], [9.485, 12.049, 11.551]], "Zr": [[9.784, 0.675, 2.737], [10.414, 4.387, 8.593], [1.599, 10.074, 8.479], [5.309, 7.364, 5.92], [3.956, 0.234, 8.749], [1.354, 6.937, 5.416], [0.525, 2.271, 7.938], [2.486, 4.899, 7.517], [1.008, 7.617, 0.843], [6.641, 7.156, 11.338], [11.299, 2.464, 11.045], [12.04, 4.87, 0.377], [8.837, 11.706, 5.991], [11.865, 2.766, 2.448]]}}, "structure_relaxed_by_dft": {"cubic_cell_side_angstrom": 12.098, "positions_angstrom": {"N": [[10.933, 8.156, 1.724], [1.715, 8.821, 4.389], [5.569, 5.243, 10.438], [11.707, 6.455, 4.122], [6.101, 11.629, 8.729], [8.873, 1.554, 4.698], [3.131, 1.57, 3.437], [9.849, 5.634, 0.731], [8.042, 12.077, 1.551], [5.506, 10.756, 2.293], [8.287, 0.817, 9.534], [8.29, 4.525, 5.255], [6.444, 6.213, 7.561], [7.848, 9.912, 7.096], [10.599, 2.829, 6.991], [6.42, 2.427, 11.329], [6.667, 7.972, 3.925], [10.188, 6.831, 7.134], [3.79, 3.708, 5.827], [3.601, 11.001, 7.028]], "Ti": [[3.158, 9.77, 5.488], [10.496, 6.277, 2.514], [5.324, 3.272, 9.77], [1.137, 5.408, 2.947], [11.393, 10.113, 1.305], [3.884, 0.022, 2.294], [8.68, 2.834, 6.36], [6.57, 4.306, 11.933], [11.049, 9.518, 10.028], [5.571, 6.729, 2.762], [1.249, 0.477, 3.625], [9.542, 3.591, 1.177], [8.362, 3.256, 3.666], [5.771, 10.032, 10.059], [4.319, 9.081, 7.995], [7.034, 8.217, 8.227], [2.72, 7.534, 7.643], [3.691, 2.645, 7.509], [8.104, 11.035, 8.774], [3.615, 5.41, 4.705], [11.921, 7.535, 7.683], [0.029, 8.33, 3.335], [6.466, 11.281, 0.688], [1.78, 10.221, 2.77], [6.483, 0.615, 10.487], [2.344, 2.507, 1.837], [9.694, 9.1, 7.43], [10.249, 7.55, 12.093], [7.766, 8.844, 5.387], [8.245, 2.692, 10.273], [0.448, 9.634, 5.808], [8.353, 9.188, 10.774], [10.411, 7.73, 5.251], [10.859, 10.654, 4.168], [6.779, 1.396, 7.928], [3.301, 8.44, 10.382], [0.684, 0.035, 10.047], [7.45, 1.831, 0.945], [4.695, 1.699, 0.152], [9.053, 5.237, 11.047], [1.363, 9.941, 11.777], [7.291, 5.059, 9.043], [1.7, 12.067, 6.568], [3.371, 11.422, 11.318], [11.34, 11.422, 7.567], [9.583, 7.152, 9.208], [4.823, 6.2, 8.834], [10.953, 1.401, 5.524], [5.95, 10.695, 6.928], [7.902, 5.854, 1.487], [1.048, 0.319, 0.779], [7.864, 6.243, 4.11], [9.843, 1.328, 8.389], [3.027, 7.719, 3.221], [5.355, 9.554, 3.813], [8.344, 6.244, 6.704]], "Y": [[6.001, 4.265, 6.243], [5.011, 3.255, 2.866], [10.845, 4.7, 5.397], [6.845, 0.231, 3.604], [3.714, 5.542, 0.126], [2.261, 2.768, 10.579], [4.217, 0.778, 5.349], [1.802, 3.014, 4.892], [0.745, 6.495, 10.086], [4.357, 9.058, 0.926], [8.554, 9.064, 2.366], [9.435, 11.978, 11.529]], "Zr": [[9.709, 0.706, 2.771], [10.428, 4.349, 8.624], [1.659, 10.055, 8.507], [5.365, 7.339, 5.892], [4.006, 0.224, 8.748], [1.312, 6.866, 5.407], [0.523, 2.269, 7.856], [2.379, 4.893, 7.529], [1.028, 7.551, 0.897], [6.549, 7.125, 11.238], [11.249, 2.408, 11.025], [11.935, 4.872, 0.328], [8.733, 11.723, 5.966], [11.815, 2.727, 2.437]]}}, "run_times": ["tight r²SCAN relaxation in our DFT code, 6 runs (98 to 102 atoms): 49 to 222 s each on 16 vCPUs (AMD EPYC, Intel Xeon).", "r²SCAN relaxations in our DFT code at a strain of each sign, 27 runs (98 to 102 atoms): 75 to 221 s each on 16 vCPUs (AMD EPYC, Intel Xeon)."]}